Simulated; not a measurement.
{"formula": "CuCrF6", "space_group": "R-3", "property": "effective masses", "method": {"name": "r²SCAN+U without spin–orbit coupling or phonons, as the bare bands' conductivity masses, averaged over each edge's carriers at 300 K", "program": "The DFT code and BoltzTraP2 26.3.1"}, "notes": ["A carrier's mass is the harmonic mean over directions.", "The distance to the next band is the least at one k-point, among the states within 0.1 eV of the edge.", "A density-of-states mass is that of one band with both spins which would hold as many carriers.", "The moments are held in their order, which a real crystal may have lost at 300 K. Another order, even of nearly the same energy, can halve or double a heavy mass.", "These masses can depend strongly on the U, and with the same U two codes differed by a quarter in one of our tests. Real carriers in such a crystal may hop as small polarons, which are left out.", "Coordinates of k are in the reciprocal axes of the conventional cell.", "The remaining notes are on the crystal's structure and ground state.", "r²SCAN+U can choose the wrong magnetic order, or give one to a crystal that really has none."], "caution": "Some of these results are doubtful; see the notes after them.", "values": {"electron_mass_mₑ": 9.3, "electron_masses_by_direction_mₑ": {"in the ab plane": 14, "along c": 5.6}, "electron_density_of_states_mass_mₑ": 16, "effective_density_of_conduction_states_at_300_K_per_cm3": 1.6e+21, "conduction_bottom_at": "near k = (0.15, 0.21, 0.92)", "distance_to_the_next_conduction_band_of_its_spin_eV": 0.0, "distance_to_the_conduction_bottom_of_the_other_spin_eV": 3.71, "hole_mass_mₑ": 3.1, "hole_masses_by_direction_mₑ": {"in the ab plane": 3.4, "along c": 2.6}, "hole_density_of_states_mass_mₑ": 5.6, "effective_density_of_valence_states_at_300_K_per_cm3": 3.4e+20, "valence_top_at": "zone-boundary point k = (0.5, 0, 0.5)", "distance_to_the_next_valence_band_of_its_spin_eV": 0.0, "distance_to_the_valence_top_of_the_other_spin_eV": 1.45}, "structure": {"cell": {"a": 4.824, "c": 13.17}, "sites": [["Cu", "3a", 0, 0, 0], ["Cr", "3b", 0, 0, 0.5], ["F", "18f", 0.0034, 0.3616, 0.2492]], "relaxed_in": "r²SCAN+U (U = 1 eV on Cr)", "starting_structure": "a calculated one, made by putting other elements into a structure from the Materials Project or the Crystallography Open Database and relaxing it with the learned potential PET-OMat"}, "ground_state": {"method": "r²SCAN+U", "program": "dft", "energy_above_hull_meV_per_atom": 0, "magnetic_order": "ferrimagnetic"}, "notes_on_the_results": {"notes": ["The gap of these bands, 0.64 eV, is well under HSE06's, 1.73, but HSE06 can overstate the gaps of such compounds, so either may be the nearer.", "The remaining notes are on the crystal's structure and ground state.", "The crystal has moments on Cu, which has no U, and in our tests on such compounds the gap in r²SCAN+U was typically a third of HSE06's."], "on_the_method": {"known_error": "We have no test on magnets or on bands as narrow as its electrons' and holes', whose masses depend strongly on the functional and the U, and whose real carriers often hop as small polarons."}}, "run_times": {"this_property": ["r²SCAN+U single point with band energies, 5 runs (8 atoms, 448 k-points, spin-polarised): from 8 s (bands at 298 k-points) to 13 s (bands at 320 k-points) on 16 vCPUs (AMD EPYC), summing to 50 s.", "r²SCAN+U single point with band energies (8 atoms, 448 k-points, bands at 1 k-point, spin-polarised): 12 s on 4 vCPUs (AMD EPYC).", "BoltzTraP2, band interpolation and Boltzmann transport (8 atoms, 5 bands, 648 irreducible k-points): 14 s on 4 vCPUs (AMD EPYC).", "Together these used 15 vCPU-minutes."]}}